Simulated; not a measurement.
{"formula": "Au5Zn", "space_group": "P4/mmm", "property": "plasma frequency and Fermi velocity", "method": {"name": "r²SCAN", "program": "The DFT code and BoltzTraP2 26.3.1", "known_error": "In our tests on 28 metals, its plasma frequencies missed the measured ones by 13% in the median and were mostly too high, most of all in the magnets Fe and FeSn, at 1.7 and 2.6 times the measured."}, "notes": ["BoltzTraP2 interpolated the bands from 507 irreducible k-points. The sums over the Fermi surface are at 300 K, without spin–orbit coupling. The plasma frequency is Drude's, unscreened. All electrons are taken to have one mean free path λ, which isn't calculated. Correlations that make electrons heavier are left out."], "caution": "The crystal's structure or ground state is in some doubt; see the notes after the results.", "structure": {"cell": {"a": 2.935, "c": 11.788}, "sites": [["Au", "1a", 0, 0, 0], ["Au", "2g", 0, 0, 0.3515], ["Au", "2h", 0.5, 0.5, 0.1732], ["Zn", "1d", 0.5, 0.5, 0.5]], "relaxed_in": "r²SCAN", "starting_structure": "a calculated one from the Alexandria database"}, "values": {"plasma_frequency_eV": 7.98, "rms_fermi_velocity_1e5_m_per_s": 12.5, "resistivity_times_mean_free_path_1e-16_ohm_m2": 9.95, "lowest_plasma_frequency_eV": 7.95, "highest_plasma_frequency_eV": 8.03, "resistivity_times_mean_free_path_along_best_axis_1e-16_ohm_m2": 9.69, "resistivity_times_mean_free_path_along_worst_axis_1e-16_ohm_m2": 10.5}, "ground_state": {"method": "r²SCAN", "program": "dft", "energy_above_hull_meV_per_atom": 16, "magnetic_order": "none"}, "notes_on_the_results": {"notes": ["The plasma frequency is 7.95 eV in the ab plane and 8.03 along c, with a root mean square of 7.98. On their own k-mesh, these sums have 0.27 states per eV and atom at the Fermi level.", "The resistivity times λ is 9.69 × 10⁻¹⁶ Ω m² in the ab plane and 10.5 along c, with a harmonic mean of 9.95.", "The remaining notes are on the crystal's structure and ground state.", "Another structure of this formula, one from Alexandria in space group Cmmm, lies 6 meV per atom below the crystal."]}, "run_times": {"this_property": ["r²SCAN single point with band energies, 4 runs (6 atoms, 484 k-points): from 15 s (bands at 84 k-points) to 21 s (bands at 320 k-points) on 4 vCPUs (AMD EPYC), summing to 69 s.", "r²SCAN single point with band energies (6 atoms, 484 k-points, bands at 507 k-points): 11 s on 16 vCPUs (AMD EPYC).", "BoltzTraP2, band interpolation and Boltzmann transport, 3 runs (6 atoms, 6 bands): from 12 s (198 irreducible k-points) to 17 s (84 irreducible k-points) on 4 vCPUs (AMD EPYC), summing to 42 s.", "Together these used 10 vCPU-minutes."]}}